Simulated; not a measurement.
{"formula": "Ca4Al6O13", "space_group": "I-43m", "property": "point defect", "of": {"defect": "F on O's site", "site": ["O", "2a", 0, 0, 0]}, "method": {"name": "r²SCAN supercell at one k-point, searched from several starting structures in PBEsol, corrected for its size, and set against HSE06's band edges", "program": "VASP 6.6.1, with our DFT code for the band edges and the permittivity, and pydefect 0.10.1 for the correction", "known_error": "Twenty donors' levels were 0.15 eV from measured ones on average, but the seven deeper than 0.1 eV were 0.4 off and the worst 1.4; formation energies were 0.5 eV off for Schottky and Frenkel pairs, nearly all in halides, and a like calculation of neutral oxygen vacancies was 0.8 eV off."}, "notes": ["The remaining notes are on the crystal's structure and ground state.", "The gap in r²SCAN is typically 20 to 30% too narrow, by our tests."], "caution": "Some of these results are doubtful; see the notes after them.", "values": {"host_band_gap_eV": 5.56, "stable_charges": [1, 0], "further_charges_may_be_stable": true, "transition_levels": [{"charges": "+1/0", "above_valence_band_eV": null, "below_conduction_band_eV": null}], "formation_energy_with_fermi_level_at_valence_band_top_eV": {"+1": -3.85, "0": null, "-1": 6.37}, "formation_energy_with_fermi_level_in_mid_gap_eV": -1.07, "growth_for_these_energies": {"favours_the_defect": "most", "chemical_potentials_from_elements_at_0_K_eV": {"F": -6.07, "O": -5.55}, "in_equilibrium_with": ["the phases into which the crystal would decompose, in its place", "solid CaAl₂O₄ from the Materials Project", "solid CaAl₂ from the Materials Project", "solid Ca₆Al₇O₁₆F from the Materials Project"]}, "unpaired_electrons": {"+1": 0, "0": 1}}, "structure": {"cell": {"a": 8.795}, "sites": [["Ca", "8c", 0.1538, 0.1538, 0.1538], ["Al", "12d", 0.25, 0.5, 0], ["O", "2a", 0, 0, 0], ["O", "24g", 0.1397, 0.1397, 0.4101]], "relaxed_in": "r²SCAN", "starting_structure": "a calculated one from the Materials Project"}, "ground_state": {"method": "r²SCAN", "program": "our DFT code", "energy_above_hull_meV_per_atom": 38, "magnetic_order": "none"}, "notes_on_the_results": {"notes": ["Charges from +1 to −1 were calculated, in a supercell of 92 atoms whose images lie 12.4 Å apart. There, at one mean-value k-point, away from Γ, VASP relaxed ten defect structures with PBEsol, and then, with r²SCAN, the best at each charge that the defect held. A relaxation stops, often at its first step in the second functional, once it is predicted to gain under 4 meV more in the first or 8 meV in the second, and that gain is counted. One that runs out of steps may have up to 50 meV left. The size correction (after Kumagai and Oba) uses a static permittivity of 6.4. Of two sites it is on the one that is lowest at a charge of +1, by 1.06 eV in PBEsol. Its other charges were started only there, and on another site its levels may differ.", "Aligned by the mean electrostatic potential, HSE06's valence-band top lies 0.78 eV below r²SCAN's, and its conduction-band bottom 0.28 eV above r²SCAN's, whose gap is 4.50 eV with the supercell's settings. Unless it is said below, a deep level stays put while those edges move, so its depth changes by that edge's shift.", "It isn't known whether the defect can turn negative.", "At a charge of +1, it has 4 Ca at 2.51 Å, where O had 4 Ca at 2.34 Å. At a charge of 0 the defect has the localised electron. 31% of its orbital is on one Ca, with 16% on one F and 26% in all on three more Ca nearby. The first Ca's 3 bonds to O, of 2.20 Å, hardly change, and its bond to F, of 2.50 Å, lengthens by 1.43 Å. The Ca moves 0.38 Å relative to those neighbours.", "At a charge of −1 it or the atoms near it can rearrange, but the best such structure that was found misses being stable by 0.16 eV where it comes nearest: it has 3 Ca at 2.32 Å, where O had 4 Ca at 2.34 Å (of which 1 Ca is now 4.23 Å away), and lies 1.7 Å off the site.", "These energies put the crystal 38 meV per atom above its competing phases of other formulas, so it is taken as level with them, which narrows the chemical potentials' range or fixes them.", "The following capture's numbers are only for information, and aren't settled, since the energy of one of its two charges isn't. At a charge of 0 the defect can capture a hole from the valence-band top, which frees 4.49 eV. The atoms then move, by 6.0 amu^½ Å in mass-weighted distance, and give 1.80 eV to phonons, so the emission peaks at 2.70 eV. Of that relaxation, 0.39 eV is the correction for the cell's size, mostly for the ions' polarisation beyond it. The motion and its forces are only those within the cell. By the forces that set off that motion, the phonons' mean energy is 32 meV, and so the Huang–Rhys factor is 57. That makes the band 0.56 eV wide at half its height in the cold, and 0.76 eV at 300 K. The two states' parabolas cross 1.0 eV up, which is the classical barrier to capture without light. Any error in HSE06's gap passes into these energies.", "At a charge of 0 the electron is loosely trapped. In our tests such ones came out up to 1.1 eV deeper than in HSE06, so that charge's energy and levels aren't settled.", "These numbers aren't settled, and are only for information. With the Fermi level at the valence-band top, the formation energy came out at 0.65 eV at a charge of 0. A localised carrier's energy is from an orbital of the distorted cell without it, and moves with its band edge from r²SCAN to HSE06. Counted from the valence-band top, the runs put the level (+1/0) at 4.49 eV.", "F₂ and O₂ are taken as no richer than at 1000 K and 1 bar, and all else is at 0 K. With the Fermi level less than 3.85 eV above the valence-band top its energy is below zero, so it would form until it had pushed the Fermi level back.", "Only the nearest neighbours are listed, so longer bonds may be left out. HSE06 often makes so wide a gap too narrow, by a few tenths of an eV or, in the widest, by over 2 eV, so levels may lie further from one edge or both than is given, and one just inside the true gap may be missed. The edges' error also passes into the formation energies of charged states, and of those with a shallow or localised carrier.", "The remaining notes are on the crystal's structure and ground state.", "Learned potentials relaxed some other structures of this formula and put them higher, and DFT didn't calculate them, so one may still be lower."]}, "run_times": {"this_property": ["Our DFT code, r²SCAN single point (23 atoms, 3×3×3 k-mesh): 8 s on 4 vCPUs (AMD EPYC).", "Our DFT code, HSE06 single point with band energies (23 atoms, 3×3×3 k-mesh, bands at 1 k-point): 30 s on 16 vCPUs (AMD EPYC).", "Our DFT code, r²SCAN single point with band energies (23 atoms, 4×4×4 k-mesh, bands at 4 k-points): 10 s on 4 vCPUs (AMD EPYC).", "Our DFT code, r²SCAN DFPT Γ-point phonons, permittivity and Born charges with their ground state (23 atoms, 3×3×3 k-mesh, further k-points of its own for the field's response): 35 s on 16 vCPUs (AMD EPYC).", "pydefect, finite-size charge corrections, 12 runs: 2 to 4 s each on 4 vCPUs (AMD EPYC), summing to 27 s.", "Its runs, timed or not, include those on the perfect crystal, and any on an element, but not those behind its hull of competing phases."]}}